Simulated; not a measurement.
{"formula": "CaAsO3", "space_group": "Cmcm", "property": "plasma frequency and Fermi velocity", "method": {"name": "r²SCAN", "program": "The DFT code and BoltzTraP2 26.3.1", "known_error": "In our tests on 28 metals, its plasma frequencies missed the measured ones by 13% in the median and were mostly too high, most of all in the magnets Fe and FeSn, at 1.7 and 2.6 times the measured."}, "notes": ["BoltzTraP2 interpolated the bands from 700 irreducible k-points. The sums over the Fermi surface are at 300 K, without spin–orbit coupling. The plasma frequency is Drude's, unscreened. All electrons are taken to have one mean free path λ, which isn't calculated. Correlations that make electrons heavier are left out."], "caution": "Some of these results are doubtful; see the notes after them.", "values": {"plasma_frequency_eV": 3.93, "rms_fermi_velocity_1e5_m_per_s": 11.3, "resistivity_times_mean_free_path_1e-16_ohm_m2": 35.8, "lowest_plasma_frequency_eV": 0.19, "highest_plasma_frequency_eV": 6.78, "resistivity_times_mean_free_path_along_best_axis_1e-16_ohm_m2": 12.0, "resistivity_times_mean_free_path_along_worst_axis_1e-16_ohm_m2": null}, "structure": {"cell": {"a": 3.57, "b": 12.824, "c": 5.79}, "sites": [["Ca", "4c", 0, 0.1725, 0.25], ["As", "4c", 0, 0.4265, 0.25], ["O", "4c", 0, 0.9795, 0.25], ["O", "8f", 0, 0.3401, 0.0212]], "relaxed_in": "r²SCAN", "starting_structure": "a calculated one from the Alexandria database"}, "ground_state": {"method": "r²SCAN", "program": "dft", "energy_above_hull_meV_per_atom": 120, "magnetic_order": "none"}, "notes_on_the_results": {"notes": ["The plasma frequency is 6.78 eV along a, 0.54 along c and 0.19 along b, with a root mean square of 3.93. On their own k-mesh, these sums have 0.061 states per eV and atom at the Fermi level.", "The resistivity times λ is 12.0 × 10⁻¹⁶ Ω m² along a, 1800 along c and 15000 along b, with a harmonic mean of 35.8. A product of over 999 isn't given as a value, since it is only rough, and the k-mesh's noise can make it far too low.", "A plasma frequency under 0.2 eV may be mostly the k-mesh's noise.", "Its free electrons move almost only along one direction. Such a metal often opens a gap by a Peierls distortion, which needs a larger cell or less symmetry than the relaxation allows.", "The remaining notes are on the crystal's structure and ground state.", "The crystal lies 120 meV per atom above another structure of this formula, one built by analogy with a form of MgGeO₃, in space group P-1."]}, "run_times": {"this_property": ["r²SCAN single point with band energies, 5 runs (10 atoms, 360 k-points): from 8 s (bands at 120 k-points) to 13 s (bands at 268 k-points) on 16 vCPUs (AMD EPYC), summing to 49 s.", "BoltzTraP2, band interpolation and Boltzmann transport, 3 runs (10 atoms, 2 bands): from 3 s (268 irreducible k-points) to 6 s (700 irreducible k-points) on 4 vCPUs (AMD EPYC), summing to 13 s.", "Together these used 14 vCPU-minutes."]}}